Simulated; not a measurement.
{"formula": "LaNiAuSn2", "space_group": "P4/nmm", "property": "Mössbauer parameters", "of": {"nucleus": "119Sn"}, "method": {"name": "r²SCAN", "program": "dft", "known_error": "In our tests its isomer shifts missed 27 measured ones by 0.12 mm/s on average, and its splittings were typically a quarter off, and too large for tin(II)."}, "notes": ["The parameters are for atoms at rest. Velocities are for the γ ray of 23.87 keV. The splitting has the sign of eQVzz, for the excited level's tabulated quadrupole moment Q of −132 mb (Stone, IAEA, INDC(NDS)-0833, 2021). A site's number counts its element's sites in the structure's order.", "The isomer shift is against CaSnO₃ or SnO₂, from the density at the nucleus by a straight line that is fitted to the measured shifts of 27 sites. How well it ranks similar crystals hasn't been tested.", "Spin–orbit coupling is left out, which can move the gradients at and beside Au and Sn. In our tests it moved some heavy elements' by next to nothing, and Bi's in Bi₂Se₃ by over half."], "structure": {"origin_choice": 2, "cell": {"a": 4.586, "c": 10.45}, "sites": [["La", "2c", 0.25, 0.25, 0.2518], ["Ni", "2c", 0.25, 0.25, 0.611], ["Au", "2a", 0.75, 0.25, 0], ["Sn", "2b", 0.75, 0.25, 0.5], ["Sn", "2c", 0.25, 0.25, 0.8481]], "relaxed_in": "r²SCAN", "starting_structure": "a calculated one from the Open Quantum Materials Database"}, "values": {"sites": {"Sn1": {"isomer_shift_mm_per_s": 1.73, "quadrupole_splitting_mm_per_s": 0.91, "Vzz_1e21_V_per_m2": -10.9, "asymmetry": 0.0, "Vzz_axis": "along c"}, "Sn2": {"isomer_shift_mm_per_s": 1.79, "quadrupole_splitting_mm_per_s": 0.14, "Vzz_1e21_V_per_m2": -1.67, "asymmetry": 0.0, "Vzz_axis": "along c (towards a neighbouring Ni)"}}, "mean_isomer_shift_mm_per_s": 1.76}, "ground_state": {"method": "r²SCAN", "program": "dft", "energy_above_hull_meV_per_atom": 0, "magnetic_order": "none"}, "notes_on_the_results": {"notes": ["At Sn2, a coarser mesh of k-points changes the quadrupole splitting by 0.02 mm/s.", "By Löwdin's projections, Sn1's valence shell holds 1.41 s and 2.92 p electrons, of which the p orbital along the axis of Vzz holds 1.10 electrons, and the two across it 0.91 each on average; Sn2's valence shell holds 1.46 s and 3.09 p electrons, of which the p orbital along the axis of Vzz holds 1.01 electrons, and the two across it 1.04 each on average. These counts move charge from anions to cations, so they compare only between sites with like neighbours, and to about 0.03 electron. In our tests an imbalance of under 0.2 electron followed the gradient poorly. In a few test crystals an s electron was worth about +3.6 mm/s of shift, and a p electron −0.4.", "The remaining notes are on the crystal's structure and ground state.", "The crystal's relaxation began in space group P2_1/m with 10 atoms in the primitive cell, and ended within 0.03 Å of the higher symmetry of space group P4/nmm."]}, "run_times": {"this_property": ["r²SCAN single point with electric field gradients, 2 runs (10 atoms): 19 s (800 k-points) and 39 s (1,848 k-points) on 16 vCPUs (AMD EPYC).", "r²SCAN single point (10 atoms, 384 k-points): 54 s on 4 vCPUs (AMD EPYC).", "Together these used 19 vCPU-minutes."]}}